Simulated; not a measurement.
{"formula": "Sr2CaUO6", "space_group": "P2_1/c", "property": "elastic stiffness", "method": {"name": "r²SCAN, from the stresses under strains of about 1% with the atoms relaxed, at 0 K", "program": "dft", "known_error": "In our tests of r²SCAN on semiconductors and insulators without moments, the bulk modulus was typically 6% from the measured one (167 crystals), and the shear modulus 4%, mostly too high (57)."}, "notes": ["The constants are the independent ones, in Voigt's notation, with x along a and y in the plane of a and b.", "The first three moduli are a polycrystal's, as Hill's means of Reuss's and Voigt's bounds, and they give the sound speeds and the Debye temperature. The hydrostatic bulk modulus is a single crystal's, in the limit of zero pressure. The minimum conductivity is Cahill's estimate of what vibrations alone would carry in the same solid fully disordered, at high temperature, and isn't the crystal's.", "An elastically stable crystal can still have unstable vibrations.", "The values leave out spin–orbit coupling.", "The remaining notes are on the crystal's structure and ground state.", "Where empty 5f levels set the gap, that in r²SCAN can be far narrower than a hybrid functional's, and we haven't tested it against measurement.", "With spin–orbit coupling a gap in r²SCAN is usually too narrow, so it needn't be nearer the real one than the gap without."], "values": {"bulk_modulus_GPa": 109, "shear_modulus_GPa": 51.6, "young_modulus_GPa": 134, "poisson_ratio": 0.3, "elastically_stable": true, "elastic_constants_GPa": {"C11": 181, "C12": 81.5, "C13": 74.5, "C22": 184, "C23": 70.3, "C33": 170, "C44": 59.0, "C55": 50.9, "C66": 47.6, "C15": -2.1, "C25": -5.6, "C35": 9.5, "C46": -3.7}, "density_g_per_cm3": 5.98, "hydrostatic_bulk_modulus_GPa": 109, "bulk_modulus_bounds_GPa": [109, 110], "shear_modulus_bounds_GPa": [51.1, 52.0], "universal_anisotropy_index": 0.09, "bulk_over_shear_modulus": 2.12, "young_moduli_along_x_y_z_GPa": [131, 136, 127], "linear_compressibilities_along_x_y_z_per_TPa": [2.8, 2.86, 3.49], "longitudinal_sound_speed_km_per_s": 5.46, "transverse_sound_speed_km_per_s": 2.94, "mean_sound_speed_km_per_s": 3.28, "debye_temperature_K": 394, "minimum_lattice_thermal_conductivity_W_per_m_K": 1.0}, "structure": {"cell": {"a": 5.929, "b": 6.087, "c": 10.301, "beta": 124.89}, "sites": [["Sr", "4e", 0.2343, 0.0482, 0.7475], ["Ca", "2a", 0, 0, 0], ["U", "2d", 0.5, 0, 0.5], ["O", "4e", 0.1678, 0.1888, 0.4509], ["O", "4e", 0.2523, 0.72, 0.4393], ["O", "4e", 0.3688, 0.0425, 0.2655]], "relaxed_in": "r²SCAN", "starting_structure": "a calculated one from the Materials Project"}, "ground_state": {"method": "r²SCAN", "program": "dft", "energy_above_hull_meV_per_atom": 0, "magnetic_order": "none"}, "run_times": {"this_property": ["r²SCAN relaxation in a fixed cell for the elastic constants, 4 runs (20 atoms, 75 k-points): from 36 s (1 step) to 3.5 min (6 steps) on 4 vCPUs, summing to 7.4 min.", "r²SCAN relaxation in a fixed cell for the elastic constants, 2 runs (20 atoms, 75 k-points): 12 s (6 steps) and 12 s (7 steps) on one H100 GPU.", "r²SCAN relaxation in a fixed cell for the elastic constants, 3 runs (20 atoms, 75 k-points, 6 steps): 46 to 70 s each on 16 vCPUs (AMD EPYC), summing to 3.0 min.", "Together these used 78 vCPU-minutes and 24 s of an H100."]}}